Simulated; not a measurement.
{"material": "amorphous Al₀.₇Si₀.₃O₁.₆₅ on Si", "family": "amorphous insulators on silicon, germanium and other cubic channels", "design": {"channel": "Si", "host": "Al", "guest": "Si", "share": 0.3, "nitrogen": 0}, "what": "one cell of amorphous Al₀.₇Si₀.₃O₁.₆₅", "formula": "Al32O76Si14", "method": "Quenched from the melt with the learned potential PET-MAD, which also gave the vibrations, and relaxed with its cell in r²SCAN (our DFT code). The gap with vibrations is from one snapshot, so its difference from the gap at rest is noisy. A gap is at Γ. It passes over one filled level for every 20 anions, and up to as many empty ones that are spread over fewer than ten atoms. Our DFT code is version 0.2.0, and VASP is version 6.6.1, in our patched build r10. PET-MAD gives forces in two ways, as the gradient of its energy and by a quicker direct prediction, which needn't agree with it. This cell was quenched with the gradient, and the glasses in the method's own check against measurements with the direct forces. The optical permittivity is from r²SCAN in VASP.", "check_against_measurements": {"summary": "This method failed its check, against internal photoemission from one group on 12 channels and photoemission from seven groups on silicon. Between channels, a change in the insulator's conduction edge over the channel's valence edge was 0.68 eV off (root mean square), where 0.5 was allowed and predicting no change gives 0.70. A change of insulator was 0.69 eV off for electrons, against 0.64, and 0.87 for holes, against 0.92. Without silica, both were about twice as far off as predicting no change. Against internal photoemission, the conduction edges of insulators other than silica lay 0.5 eV too low on silicon, on average, and 0.5 eV too high on germanium. Barriers for holes were 0.7 eV too high on average, and Al₂O₃'s and HfO₂'s on silicon 0.9 to 2.3 eV too high. Nine of the alloy channels weren't compared, SiGe among them. The channel's gap, which the barrier for electrons subtracts, is unchecked, as are the density, the permittivity and the bonds.", "properties": {}}, "caveats": ["By our own rule, a cell is partly crystallised if its cations' strongest Bragg peak is over half a perfect crystal's. Glassy ones have 0.15 to 0.4 of it, and some lie between.", "The hybrid's gaps of these glasses can miss those of real films by about 2 eV either way. Silica's is 9.9 eV against a measured 8.9 (Afanas'ev and Stesmans, 2000)."], "quench_ps": 13.8, "partly_crystallised": false, "density_g_cm3": 2.421, "optical_permittivity_zz": 2.33, "gap_ev": {"r2scan": 4.046, "hse06": 5.142, "dielectric_dependent_pbe0": 7.705, "dielectric_dependent_pbe0_with_vibrations": 7.585}, "cations": {"Al": {"anions_around": 4.312, "median_bond_angstrom": 1.797}, "Si": {"anions_around": 4.0, "median_bond_angstrom": 1.625}}, "largest_force_left_ev_angstrom": 0.045, "structure_from_learned_potential": {"lattice_angstrom": [[11.915, 0.0, 0.0], [0.0, 11.915, 0.0], [0.0, 0.0, 11.915]], "sites_fractional": [["O", 0.8006, 0.4748, 0.975], ["O", 0.6402, 0.3751, 0.4924], ["O", 0.3005, 0.1374, 0.9431], ["O", 0.2873, 0.0261, 0.7302], ["O", 0.9549, 0.9135, 0.8718], ["O", 0.9373, 0.4753, 0.1678], ["O", 0.3802, 0.3433, 0.8699], ["Si", 0.944, 0.0289, 0.3321], ["O", 0.5716, 0.981, 0.7025], ["O", 0.9669, 0.0509, 0.0464], ["O", 0.8507, 0.4305, 0.5266], ["O", 0.6012, 0.4147, 0.9048], ["O", 0.1281, 0.762, 0.3802], ["O", 0.0419, 0.0832, 0.4062], ["Al", 0.3065, 0.0049, 0.8735], ["O", 0.3783, 0.7657, 0.5705], ["Al", 0.6297, 0.6102, 0.365], ["Al", 0.2447, 0.8157, 0.4817], ["O", 0.0621, 0.849, 0.06], ["Si", 0.958, 0.9206, 0.0164], ["O", 0.0439, 0.7356, 0.7478], ["Si", 0.5214, 0.3855, 0.424], ["Si", 0.367, 0.6991, 0.9079], ["Al", 0.7937, 0.0766, 0.5397], ["Al", 0.2618, 0.2801, 0.9148], ["O", 0.2256, 0.3363, 0.0436], ["Al", 0.1753, 0.0923, 0.4498], ["O", 0.9985, 0.6971, 0.2143], ["O", 0.6469, 0.0612, 0.5012], ["Al", 0.2582, 0.5308, 0.2986], ["Al", 0.884, 0.4164, 0.6805], ["Al", 0.3383, 0.7802, 0.2393], ["O", 0.4515, 0.8291, 0.1637], ["O", 0.344, 0.421, 0.2643], ["Si", 0.0171, 0.561, 0.2312], ["Si", 0.517, 0.7565, 0.5613], ["Al", 0.9287, 0.0165, 0.7632], ["O", 0.5503, 0.4842, 0.3302], ["O", 0.1485, 0.2582, 0.8135], ["O", 0.1909, 0.908, 0.8951], ["Si", 0.5475, 0.9948, 0.5749], ["O", 0.1472, 0.5388, 0.211], ["Al", 0.6516, 0.0252, 0.3516], ["O", 0.6886, 0.1279, 0.2404], ["Si", 0.7175, 0.4686, 0.8674], ["O", 0.7879, 0.3059, 0.3372], ["Al", 0.5384, 0.8761, 0.8042], ["O", 0.2887, 0.7326, 0.0146], ["O", 0.6618, 0.9177, 0.2515], ["O", 0.6208, 0.8766, 0.0562], ["Al", 0.3935, 0.9897, 0.4083], ["Al", 0.5949, 0.802, 0.1864], ["O", 0.558, 0.6578, 0.4828], ["Al", 0.6466, 0.0265, 0.1258], ["Al", 0.8821, 0.5625, 0.4555], ["O", 0.5561, 0.8748, 0.5023], ["O", 0.8114, 0.2632, 0.1133], ["O", 0.4142, 0.4228, 0.4975], ["O", 0.5875, 0.6612, 0.23], ["Al", 0.0995, 0.6395, 0.4686], ["O", 0.2041, 0.9579, 0.5275], ["O", 0.1799, 0.7175, 0.5721], ["Al", 0.7354, 0.9031, 0.9678], ["Al", 0.8725, 0.1536, 0.9993], ["O", 0.3021, 0.7404, 0.7937], ["O", 0.2963, 0.1045, 0.3688], ["O", 0.4254, 0.0386, 0.5409], ["O", 0.5655, 0.7561, 0.6914], ["Al", 0.2088, 0.8538, 0.0396], ["Al", 0.0828, 0.8568, 0.8118], ["O", 0.5081, 0.0493, 0.0845], ["O", 0.3141, 0.5423, 0.6508], ["O", 0.7692, 0.604, 0.3845], ["O", 0.8271, 0.7315, 0.6871], ["O", 0.4802, 0.7789, 0.9207], ["Si", 0.767, 0.3295, 0.4721], ["O", 0.4497, 0.451, 0.0878], ["O", 0.4498, 0.9693, 0.8846], ["Al", 0.336, 0.3565, 0.1313], ["O", 0.1581, 0.1477, 0.5924], ["Si", 0.2941, 0.4635, 0.5465], ["O", 0.3597, 0.6352, 0.2619], ["O", 0.0058, 0.5505, 0.3722], ["Si", 0.1844, 0.0234, 0.6509], ["O", 0.2018, 0.8222, 0.1973], ["O", 0.7773, 0.3886, 0.7707], ["O", 0.0709, 0.9754, 0.71], ["Si", 0.7996, 0.2118, 0.2387], ["O", 0.7432, 0.0546, 0.0095], ["Al", 0.7028, 0.7212, 0.7605], ["O", 0.9963, 0.9141, 0.2773], ["O", 0.9489, 0.5386, 0.7214], ["Al", 0.4633, 0.4452, 0.9282], ["O", 0.9076, 0.1301, 0.2485], ["Al", 0.1352, 0.2821, 0.6654], ["O", 0.9684, 0.6504, 0.5447], ["O", 0.9154, 0.1377, 0.8439], ["O", 0.8454, 0.8536, 0.0453], ["O", 0.4055, 0.574, 0.8982], ["O", 0.3171, 0.9609, 0.0565], ["O", 0.2097, 0.3634, 0.5755], ["O", 0.2237, 0.5391, 0.4449], ["O", 0.9523, 0.2933, 0.9728], ["Al", 0.8812, 0.3948, 0.0589], ["Al", 0.467, 0.5345, 0.2119], ["Al", 0.2912, 0.682, 0.6648], ["Al", 0.9978, 0.2614, 0.8385], ["O", 0.8055, 0.2213, 0.5393], ["Al", 0.4181, 0.1733, 0.3025], ["O", 0.6861, 0.8484, 0.8426], ["O", 0.8265, 0.0132, 0.4051], ["Si", 0.0746, 0.8032, 0.2517], ["O", 0.6959, 0.5941, 0.8206], ["O", 0.3721, 0.21, 0.1682], ["O", 0.3378, 0.8582, 0.3716], ["Si", 0.9451, 0.6676, 0.6854], ["Al", 0.4642, 0.9012, 0.0249], ["O", 0.4987, 0.0472, 0.3243], ["O", 0.5003, 0.269, 0.3655], ["Al", 0.3727, 0.1019, 0.0663], ["O", 0.9903, 0.3115, 0.6947], ["O", 0.8437, 0.0086, 0.6519]]}, "structure_after_r2scan": {"lattice_angstrom": [[11.843, -0.056, 0.012], [-0.056, 11.87, -0.301], [0.012, -0.301, 12.071]], "sites_fractional": [["O", 0.794, 0.4698, 0.9794], ["O", 0.6385, 0.3848, 0.4895], ["O", 0.3022, 0.1337, 0.9446], ["O", 0.2913, 0.0232, 0.724], ["O", 0.9515, 0.9153, 0.8647], ["O", 0.9318, 0.477, 0.169], ["O", 0.3742, 0.3388, 0.8695], ["Si", 0.9457, 0.0348, 0.3336], ["O", 0.5666, 0.9764, 0.7034], ["O", 0.9692, 0.0513, 0.0429], ["O", 0.8513, 0.4343, 0.53], ["O", 0.5957, 0.4165, 0.8984], ["O", 0.1303, 0.7618, 0.3822], ["O", 0.0418, 0.0928, 0.4106], ["Al", 0.3116, 0.0061, 0.8633], ["O", 0.3823, 0.7662, 0.5685], ["Al", 0.6311, 0.6103, 0.3628], ["Al", 0.2516, 0.8173, 0.4817], ["O", 0.0628, 0.8444, 0.0364], ["Si", 0.9585, 0.9198, 0.0079], ["O", 0.0502, 0.7356, 0.7495], ["Si", 0.5203, 0.3907, 0.4199], ["Si", 0.3694, 0.6983, 0.9045], ["Al", 0.7932, 0.0816, 0.5397], ["Al", 0.2586, 0.2744, 0.9177], ["O", 0.2235, 0.3315, 0.047], ["Al", 0.1761, 0.0952, 0.4544], ["O", 0.9945, 0.6999, 0.2171], ["O", 0.6464, 0.0575, 0.5038], ["Al", 0.2552, 0.5325, 0.2984], ["Al", 0.8845, 0.4155, 0.6813], ["Al", 0.3344, 0.7807, 0.2342], ["O", 0.4513, 0.8252, 0.1616], ["O", 0.3434, 0.4238, 0.2629], ["Si", 0.0132, 0.5641, 0.2329], ["Si", 0.5215, 0.7504, 0.5628], ["Al", 0.9267, 0.0138, 0.7588], ["O", 0.55, 0.4836, 0.3255], ["O", 0.1458, 0.2564, 0.8152], ["O", 0.1978, 0.9133, 0.8921], ["Si", 0.5504, 0.9867, 0.5758], ["O", 0.1441, 0.5415, 0.2125], ["Al", 0.6541, 0.0289, 0.3525], ["O", 0.6914, 0.1287, 0.2434], ["Si", 0.7155, 0.4689, 0.8694], ["O", 0.7927, 0.3087, 0.3408], ["Al", 0.5387, 0.8739, 0.8038], ["O", 0.2889, 0.7357, 0.0089], ["O", 0.6629, 0.9181, 0.2522], ["O", 0.6218, 0.875, 0.0585], ["Al", 0.3935, 0.9928, 0.405], ["Al", 0.595, 0.8007, 0.1854], ["O", 0.5573, 0.6471, 0.4836], ["Al", 0.6472, 0.0257, 0.1287], ["Al", 0.8816, 0.5626, 0.4587], ["O", 0.5693, 0.8636, 0.5074], ["O", 0.8139, 0.2612, 0.1179], ["O", 0.4098, 0.4262, 0.4916], ["O", 0.5869, 0.6615, 0.2319], ["Al", 0.0994, 0.6426, 0.4699], ["O", 0.2026, 0.9597, 0.524], ["O", 0.1825, 0.7248, 0.5705], ["Al", 0.7344, 0.9018, 0.9687], ["Al", 0.8734, 0.1515, 0.9992], ["O", 0.3129, 0.7425, 0.791], ["O", 0.2974, 0.1072, 0.3731], ["O", 0.4283, 0.0269, 0.5394], ["O", 0.5668, 0.7482, 0.6925], ["Al", 0.2088, 0.8568, 0.035], ["Al", 0.0847, 0.8614, 0.8138], ["O", 0.509, 0.0492, 0.0873], ["O", 0.307, 0.546, 0.647], ["O", 0.7704, 0.6032, 0.3871], ["O", 0.8286, 0.7265, 0.6914], ["O", 0.4846, 0.7768, 0.9206], ["Si", 0.7645, 0.3339, 0.4734], ["O", 0.4474, 0.4499, 0.0865], ["O", 0.4501, 0.9661, 0.8885], ["Al", 0.3356, 0.3537, 0.1319], ["O", 0.1596, 0.1479, 0.5987], ["Si", 0.2884, 0.4635, 0.5422], ["O", 0.3562, 0.6374, 0.2613], ["O", 0.0028, 0.556, 0.3715], ["Si", 0.1843, 0.0233, 0.6498], ["O", 0.1954, 0.8217, 0.195], ["O", 0.777, 0.3904, 0.7702], ["O", 0.0727, 0.9749, 0.7109], ["Si", 0.8037, 0.2125, 0.2407], ["O", 0.7437, 0.0531, 0.0133], ["Al", 0.7031, 0.7174, 0.7636], ["O", 0.9995, 0.9169, 0.2804], ["O", 0.9529, 0.5381, 0.7235], ["Al", 0.4578, 0.4435, 0.9284], ["O", 0.912, 0.1311, 0.2489], ["Al", 0.1365, 0.2851, 0.67], ["O", 0.9717, 0.6476, 0.5504], ["O", 0.9118, 0.1354, 0.8439], ["O", 0.8465, 0.8523, 0.0385], ["O", 0.4015, 0.5708, 0.8971], ["O", 0.3171, 0.9602, 0.0676], ["O", 0.2055, 0.3617, 0.5734], ["O", 0.2185, 0.5366, 0.4436], ["O", 0.95, 0.2936, 0.9736], ["Al", 0.8757, 0.3931, 0.0608], ["Al", 0.4652, 0.535, 0.2125], ["Al", 0.2921, 0.6875, 0.6613], ["Al", 0.9936, 0.2606, 0.8386], ["O", 0.7968, 0.2275, 0.5406], ["Al", 0.4176, 0.1722, 0.3002], ["O", 0.686, 0.85, 0.8416], ["O", 0.8256, 0.0213, 0.4024], ["Si", 0.0753, 0.8026, 0.2613], ["O", 0.7005, 0.5966, 0.8303], ["O", 0.3697, 0.2094, 0.1701], ["O", 0.339, 0.8582, 0.3689], ["Si", 0.9489, 0.6659, 0.6893], ["Al", 0.4632, 0.8985, 0.0275], ["O", 0.4998, 0.0488, 0.3245], ["O", 0.5017, 0.2703, 0.3623], ["Al", 0.3723, 0.0994, 0.0665], ["O", 0.9896, 0.3105, 0.6985], ["O", 0.8484, 0.0124, 0.6438]]}, "run_times": ["r²SCAN and HSE06 on the channel's crystal in our DFT code (8 atoms): 26 s on 16 vCPUs (Intel Xeon).", "melt and quench of the insulator on the channel with PET-MAD, 10 runs (239 atoms): 559 to 1,452 s each on 16 vCPUs (AMD EPYC, Intel Xeon).", "r²SCAN relaxation of the stack in our DFT code, 10 runs (239 atoms): 75 to 259 s each on 16 vCPUs (AMD EPYC, Intel Xeon).", "melt, quench and vibrations of the glass with PET-MAD, on its energy's gradient, 6 runs (122 atoms): 3,114 to 6,176 s each on 4 vCPUs (AMD EPYC, Intel Xeon).", "r²SCAN relaxation of the glass in our DFT code, 6 runs (122 atoms): 150 to 490 s each on 16 vCPUs (AMD EPYC, Intel Xeon).", "levels of the glass in our DFT code, once with HSE06 and twice with dielectric-dependent PBE0, 6 runs (122 atoms): 171 to 415 s each on 16 vCPUs (AMD EPYC, Intel Xeon)."]}